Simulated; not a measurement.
{"series": "H at the O vacancy of amorphous InGaZnO₄ in a stack of amorphous SiO₂ on amorphous InGaZnO₄, by its depth at interface 2, amorphous InGaZnO₄ over amorphous SiO₂", "what_changes": "its depth, and with it the local bonds and strain, which differ from site to site", "about": "These values are gathered from the members' own records, and the series may have further members that aren't given here. A pair of members is compared in the methods that have both. The methods disagree on it if two put it in opposite orders, each by more than any stated margin, and it's otherwise too close to tell if one is within that margin. Signs are counted likewise. A percentage is null where the mean size is within the margin. Agreement between methods doesn't show that they're right.", "quantities": [{"quantity": "the binding energy against the free atoms or radicals, in eV, with the Fermi level at mid-gap in amorphous InGaZnO₄", "methods_and_checks": ["Plane-wave PAW DFT, with waves that fade out about a cutoff of 510 eV and end at 561, the one k-point (¼, ¼, ¼) and 0.01 eV of Gaussian smearing. The meta-GGA r²SCAN and the screened hybrid HSE06 each relaxed all the atoms, at a fixed lattice. The learned potential PET-MAD proposed the forms. Each defect is in its lowest held charge, and a group such as OH is whole unless a note says otherwise. A layer's band edges are calculated apart, in the same functional on a k-mesh, and lined up by the potential at its inner atoms. They are the bulk material's, and lack a thin layer's confinement, though a monolayer's are those of the lone sheet. A crystal's have r²SCAN's shift from spin–orbit coupling, which nothing else has, and a glass's lie in the tails of its bands. Against 10 measured activation energies of H₂'s reaction with dangling bonds and of the H's loss, with zero-point terms, HSE06 was 0.35 eV off on average (16% of their size). That missed our marks, but beat predicting no change between like cases. The others' mean misses were: HISS 0.36 eV (17%), r²SCAN 0.39 eV (18%). At the Si and Ge of a channel, its barriers counted from H₂ in the gas were on average 0.33 eV too low (21%), and its energies to free an H atom 0.48 eV too high (18%). Some of the measured barriers count from H₂ dissolved in the oxide, which could move that first error by 0.1 eV (6%) either way. Those are all in Si, SiGe, SiC or SiO₂, and no other material's, passivant's or step's energy was checked. r²SCAN's anharmonic X–H stretches were on average 2.6% from 12 measured ones, some of them on free surfaces. That failed our check, as it did no better between like cases than predicting no change. Against 10 measured levels of dangling bonds at Si and SiC under SiO₂, HSE06 was 0.58 eV off on average (28% of the gap). That failed our check, as it did no better between like cases than predicting no change. On Si its +1/0 levels were on average 0.31 eV too low (28%), and its 0/−1 levels 0.13 eV too high (12%). On SiC those of a C adatom over a second-layer C, which may not be the measured centre, were 2.01 eV too high (62%). Against 46 measured levels of main-group defects in bulk crystals, placed in the middle of such stacks' channels, HSE06 gave a value for 43, and was 0.13 eV off on average (7% of the gap). That missed our marks, but beat predicting no change between like cases. Against 24 measured levels of transition metals placed likewise, HSE06 was 0.18 eV off on average (13% of the gap). That passed our check. Against 9 measured levels in insulators, which are less surely assigned, HSE06 gave a value for 7, and was 0.54 eV off on average (8% of the insulator's calculated gap), mostly too low. That missed our marks, but beat predicting no change between like cases. Against 36 measured valence offsets at insulators, HSE06 was 0.73 eV off on average (36% of their size), mostly too low. That missed our marks, but beat predicting no change between like cases. HSE06's isotropic hyperfine couplings were a median of 22% from 9 measured ones. That missed our marks, but beat predicting no change between like cases. For amorphous SiO₂ on amorphous InGaZnO₄, the HSE06 barrier for holes from amorphous InGaZnO₄ into amorphous SiO₂, as a mean over its interfaces, is 0.81 eV (51%) under one laboratory's measurement."], "members": [{"member": "at a depth of 1.2 Å (O92, which was bonded to three In)", "note": "At mid-gap HSE06 has the charge +2 when bare, and +3 with the passivant. In HSE06's charge +3 the passivant has left the vacancy's neighbours, and bonds only to O201. The vacancy has itself moved or spread, so that charge's energies and levels include a rearrangement. In HSE06's charge +2 the passivant has left the vacancy's neighbours, and bonds only to O88. The vacancy has itself moved or spread, so that charge's energies and levels include a rearrangement. In HSE06's charge +1 the passivant has left the vacancy's neighbours, and bonds only to O201. That charge's energies and levels are those of the open vacancy with the passivant beside it. In HSE06's charge 0 the passivant has left the vacancy's neighbours, and bonds only to O210. That charge's energies and levels are those of the open vacancy with the passivant beside it. In HSE06's charge −1 the passivant has left the vacancy's neighbours, and bonds only to O210. That charge's energies and levels are those of the open vacancy with the passivant beside it. This site's other passivants may count from the higher form, so their energies needn't compare with these. Bare: In HSE06's charge +2 the form given has rebonded, so that the defect left the site at which it was made, or spread into the glass. A level to a charge that stayed includes that rearrangement, which needn't be undone when the carrier returns. Bare: In HSE06 the far atoms' potential fits the model of charge −2 poorly, so its correction is less sure. With the passivant: In HSE06's charge +3 the form given has rebonded, so that the defect left the site at which it was made, or spread into the glass. A level to a charge that stayed includes that rearrangement, which needn't be undone when the carrier returns. With the passivant: In r²SCAN charge +3 lies 0.35 eV lower, by its relaxation alone, once the defect has moved in another way, which isn't counted here. With the passivant: In HSE06 these atoms have left their sites in the clean stack, by up to 2.6 Å: in charge +2, O88; in charge +1, O211. The energies and levels of such a charge include that rearrangement. With the passivant: In HSE06's charge +2 and −1 the stack has rebonded well beyond the defect, and an atom over 5 Å away has moved by over 1 Å. Its energy and levels include that rearrangement.", "HSE06": 3.54, "HISS": 3.7, "r²SCAN": 3.18}, {"member": "at a depth of 2.2 Å (O134, which was bonded to two Zn and one Ga)", "note": "At mid-gap HSE06 has the charge +2 when bare, and +3 with the passivant. Bare: In HSE06's charge +2 the atoms that have moved or rebonded reach nearly or right across the cell, so that form may need its own periodic images. In HSE06's charge +3 the passivant has left the vacancy's neighbours, and bonds only to O133. That charge's energies and levels are those of the open vacancy with the passivant beside it. Bare: In HSE06's charge +2 the form given has rebonded, so that the defect left the site at which it was made, or spread into the glass. A level to a charge that stayed includes that rearrangement, which needn't be undone when the carrier returns. Bare: In charge +2 the atoms ended in different forms in HSE06 and r²SCAN, so part of their difference is one of structure. Bare: In HSE06 the far atoms' potential fits the model of charge +2 poorly, so its correction is less sure. With the passivant: In HSE06 these atoms have left their sites in the clean stack, by up to 2.9 Å: in charge +3, Zn44 and O232. The energies and levels of such a charge include that rearrangement. With the passivant: In charge +3 the atoms ended in different forms in HSE06 and r²SCAN, so part of their difference is one of structure. With the passivant: In HSE06's charge +3 the stack has rebonded well beyond the defect, and an atom over 5 Å away has moved by over 1 Å. Its energy and levels include that rearrangement. With the passivant: In HSE06 the far atoms' potential fits the model of charge +3 poorly, so its correction is less sure.", "HSE06": 3.75, "HISS": 3.77, "r²SCAN": 3.71}, {"member": "at a depth of 3.1 Å (O204, which was bonded to one Ga, one In and one Zn)", "note": "At mid-gap HSE06 has the charge +2 when bare, and +3 with the passivant. In HSE06's charge +3 the passivant has left the vacancy's neighbours, and bonds only to O81. That charge's energies and levels are those of the open vacancy with the passivant beside it. In HSE06's charge +2 the passivant has left the vacancy's neighbours, and bonds only to O81. That charge's energies and levels are those of the open vacancy with the passivant beside it.", "HSE06": 3.4, "HISS": 3.38, "r²SCAN": 3.21}, {"member": "at a depth of 6.3 Å (O192, which was bonded to two In and two Zn)", "note": "At mid-gap HSE06 has the charge +2 when bare, and +3 with the passivant. In HSE06's charge +3 the passivant has left the vacancy's neighbours, and bonds only to O78. That charge's energies and levels are those of the open vacancy with the passivant beside it.", "HSE06": 3.83, "HISS": 3.99, "r²SCAN": 3.45}], "agreement": {"margin": 0.05, "all methods": {"on_each_member's_sign": {"agree": 4, "disagree": 0}, "on_each_pair's_order": {"agree": 4, "disagree": 1, "too_close_to_tell": 1}}, "HISS against HSE06": {"on_each_member's_sign": {"agree": 4, "disagree": 0}, "on_each_pair's_order": {"agree": 6, "disagree": 0}, "mean_difference": 0.08, "mean_absolute_difference_as_percent_of_the_mean_size": 2.5, "mean_absolute_difference_in_changes_between_members_as_percent_of_their_mean_size": 45.3}, "r²SCAN against HSE06": {"on_each_member's_sign": {"agree": 4, "disagree": 0}, "on_each_pair's_order": {"agree": 4, "disagree": 1, "too_close_to_tell": 1}, "mean_difference": -0.242, "mean_absolute_difference_as_percent_of_the_mean_size": 6.7, "mean_absolute_difference_in_changes_between_members_as_percent_of_their_mean_size": 79.3}}}, {"quantity": "the energy that passivation takes up, in eV, with atoms exchanged with their elements and the Fermi level at mid-gap in amorphous InGaZnO₄", "methods_and_checks": ["Plane-wave PAW DFT, with waves that fade out about a cutoff of 510 eV and end at 561, the one k-point (¼, ¼, ¼) and 0.01 eV of Gaussian smearing. The meta-GGA r²SCAN and the screened hybrid HSE06 each relaxed all the atoms, at a fixed lattice. The learned potential PET-MAD proposed the forms. Each defect is in its lowest held charge, and a group such as OH is whole unless a note says otherwise. A layer's band edges are calculated apart, in the same functional on a k-mesh, and lined up by the potential at its inner atoms. They are the bulk material's, and lack a thin layer's confinement, though a monolayer's are those of the lone sheet. A crystal's have r²SCAN's shift from spin–orbit coupling, which nothing else has, and a glass's lie in the tails of its bands. Against 10 measured activation energies of H₂'s reaction with dangling bonds and of the H's loss, with zero-point terms, HSE06 was 0.35 eV off on average (16% of their size). That missed our marks, but beat predicting no change between like cases. The others' mean misses were: HISS 0.36 eV (17%), r²SCAN 0.39 eV (18%). At the Si and Ge of a channel, its barriers counted from H₂ in the gas were on average 0.33 eV too low (21%), and its energies to free an H atom 0.48 eV too high (18%). Some of the measured barriers count from H₂ dissolved in the oxide, which could move that first error by 0.1 eV (6%) either way. Those are all in Si, SiGe, SiC or SiO₂, and no other material's, passivant's or step's energy was checked. r²SCAN's anharmonic X–H stretches were on average 2.6% from 12 measured ones, some of them on free surfaces. That failed our check, as it did no better between like cases than predicting no change. Against 10 measured levels of dangling bonds at Si and SiC under SiO₂, HSE06 was 0.58 eV off on average (28% of the gap). That failed our check, as it did no better between like cases than predicting no change. On Si its +1/0 levels were on average 0.31 eV too low (28%), and its 0/−1 levels 0.13 eV too high (12%). On SiC those of a C adatom over a second-layer C, which may not be the measured centre, were 2.01 eV too high (62%). Against 46 measured levels of main-group defects in bulk crystals, placed in the middle of such stacks' channels, HSE06 gave a value for 43, and was 0.13 eV off on average (7% of the gap). That missed our marks, but beat predicting no change between like cases. Against 24 measured levels of transition metals placed likewise, HSE06 was 0.18 eV off on average (13% of the gap). That passed our check. Against 9 measured levels in insulators, which are less surely assigned, HSE06 gave a value for 7, and was 0.54 eV off on average (8% of the insulator's calculated gap), mostly too low. That missed our marks, but beat predicting no change between like cases. Against 36 measured valence offsets at insulators, HSE06 was 0.73 eV off on average (36% of their size), mostly too low. That missed our marks, but beat predicting no change between like cases. HSE06's isotropic hyperfine couplings were a median of 22% from 9 measured ones. That missed our marks, but beat predicting no change between like cases. For amorphous SiO₂ on amorphous InGaZnO₄, the HSE06 barrier for holes from amorphous InGaZnO₄ into amorphous SiO₂, as a mean over its interfaces, is 0.81 eV (51%) under one laboratory's measurement."], "members": [{"member": "at a depth of 1.2 Å (O92, which was bonded to three In)", "note": "At mid-gap HSE06 has the charge +2 when bare, and +3 with the passivant. In HSE06's charge +3 the passivant has left the vacancy's neighbours, and bonds only to O201. The vacancy has itself moved or spread, so that charge's energies and levels include a rearrangement. In HSE06's charge +2 the passivant has left the vacancy's neighbours, and bonds only to O88. The vacancy has itself moved or spread, so that charge's energies and levels include a rearrangement. In HSE06's charge +1 the passivant has left the vacancy's neighbours, and bonds only to O201. That charge's energies and levels are those of the open vacancy with the passivant beside it. In HSE06's charge 0 the passivant has left the vacancy's neighbours, and bonds only to O210. That charge's energies and levels are those of the open vacancy with the passivant beside it. In HSE06's charge −1 the passivant has left the vacancy's neighbours, and bonds only to O210. That charge's energies and levels are those of the open vacancy with the passivant beside it. This site's other passivants may count from the higher form, so their energies needn't compare with these. Bare: In HSE06's charge +2 the form given has rebonded, so that the defect left the site at which it was made, or spread into the glass. A level to a charge that stayed includes that rearrangement, which needn't be undone when the carrier returns. Bare: In HSE06 the far atoms' potential fits the model of charge −2 poorly, so its correction is less sure. With the passivant: In HSE06's charge +3 the form given has rebonded, so that the defect left the site at which it was made, or spread into the glass. A level to a charge that stayed includes that rearrangement, which needn't be undone when the carrier returns. With the passivant: In r²SCAN charge +3 lies 0.35 eV lower, by its relaxation alone, once the defect has moved in another way, which isn't counted here. With the passivant: In HSE06 these atoms have left their sites in the clean stack, by up to 2.6 Å: in charge +2, O88; in charge +1, O211. The energies and levels of such a charge include that rearrangement. With the passivant: In HSE06's charge +2 and −1 the stack has rebonded well beyond the defect, and an atom over 5 Å away has moved by over 1 Å. Its energy and levels include that rearrangement.", "HSE06": -1.27, "HISS": -1.44, "r²SCAN": -0.84}, {"member": "at a depth of 2.2 Å (O134, which was bonded to two Zn and one Ga)", "note": "At mid-gap HSE06 has the charge +2 when bare, and +3 with the passivant. Bare: In HSE06's charge +2 the atoms that have moved or rebonded reach nearly or right across the cell, so that form may need its own periodic images. In HSE06's charge +3 the passivant has left the vacancy's neighbours, and bonds only to O133. That charge's energies and levels are those of the open vacancy with the passivant beside it. Bare: In HSE06's charge +2 the form given has rebonded, so that the defect left the site at which it was made, or spread into the glass. A level to a charge that stayed includes that rearrangement, which needn't be undone when the carrier returns. Bare: In charge +2 the atoms ended in different forms in HSE06 and r²SCAN, so part of their difference is one of structure. Bare: In HSE06 the far atoms' potential fits the model of charge +2 poorly, so its correction is less sure. With the passivant: In HSE06 these atoms have left their sites in the clean stack, by up to 2.9 Å: in charge +3, Zn44 and O232. The energies and levels of such a charge include that rearrangement. With the passivant: In charge +3 the atoms ended in different forms in HSE06 and r²SCAN, so part of their difference is one of structure. With the passivant: In HSE06's charge +3 the stack has rebonded well beyond the defect, and an atom over 5 Å away has moved by over 1 Å. Its energy and levels include that rearrangement. With the passivant: In HSE06 the far atoms' potential fits the model of charge +3 poorly, so its correction is less sure.", "HSE06": -1.48, "HISS": -1.51, "r²SCAN": -1.38}, {"member": "at a depth of 3.1 Å (O204, which was bonded to one Ga, one In and one Zn)", "note": "At mid-gap HSE06 has the charge +2 when bare, and +3 with the passivant. In HSE06's charge +3 the passivant has left the vacancy's neighbours, and bonds only to O81. That charge's energies and levels are those of the open vacancy with the passivant beside it. In HSE06's charge +2 the passivant has left the vacancy's neighbours, and bonds only to O81. That charge's energies and levels are those of the open vacancy with the passivant beside it.", "HSE06": -1.13, "HISS": -1.11, "r²SCAN": -0.88}, {"member": "at a depth of 6.3 Å (O192, which was bonded to two In and two Zn)", "note": "At mid-gap HSE06 has the charge +2 when bare, and +3 with the passivant. In HSE06's charge +3 the passivant has left the vacancy's neighbours, and bonds only to O78. That charge's energies and levels are those of the open vacancy with the passivant beside it.", "HSE06": -1.56, "HISS": -1.73, "r²SCAN": -1.11}], "agreement": {"margin": 0.05, "all methods": {"on_each_member's_sign": {"agree": 4, "disagree": 0}, "on_each_pair's_order": {"agree": 4, "disagree": 1, "too_close_to_tell": 1}}, "HISS against HSE06": {"on_each_member's_sign": {"agree": 4, "disagree": 0}, "on_each_pair's_order": {"agree": 6, "disagree": 0}, "mean_difference": -0.0875, "mean_absolute_difference_as_percent_of_the_mean_size": 7.2, "mean_absolute_difference_in_changes_between_members_as_percent_of_their_mean_size": 47.3}, "r²SCAN against HSE06": {"on_each_member's_sign": {"agree": 4, "disagree": 0}, "on_each_pair's_order": {"agree": 4, "disagree": 1, "too_close_to_tell": 1}, "mean_difference": 0.307, "mean_absolute_difference_as_percent_of_the_mean_size": 22.6, "mean_absolute_difference_in_changes_between_members_as_percent_of_their_mean_size": 82.0}}}, {"quantity": "the level +3/+2 with the passivant, in eV over the valence edge of amorphous InGaZnO₄", "methods_and_checks": ["Plane-wave PAW DFT, with waves that fade out about a cutoff of 510 eV and end at 561, the one k-point (¼, ¼, ¼) and 0.01 eV of Gaussian smearing. The meta-GGA r²SCAN and the screened hybrid HSE06 each relaxed all the atoms, at a fixed lattice. The learned potential PET-MAD proposed the forms. Each defect is in its lowest held charge, and a group such as OH is whole unless a note says otherwise. A layer's band edges are calculated apart, in the same functional on a k-mesh, and lined up by the potential at its inner atoms. They are the bulk material's, and lack a thin layer's confinement, though a monolayer's are those of the lone sheet. A crystal's have r²SCAN's shift from spin–orbit coupling, which nothing else has, and a glass's lie in the tails of its bands. Against 10 measured activation energies of H₂'s reaction with dangling bonds and of the H's loss, with zero-point terms, HSE06 was 0.35 eV off on average (16% of their size). That missed our marks, but beat predicting no change between like cases. The others' mean misses were: HISS 0.36 eV (17%), r²SCAN 0.39 eV (18%). At the Si and Ge of a channel, its barriers counted from H₂ in the gas were on average 0.33 eV too low (21%), and its energies to free an H atom 0.48 eV too high (18%). Some of the measured barriers count from H₂ dissolved in the oxide, which could move that first error by 0.1 eV (6%) either way. Those are all in Si, SiGe, SiC or SiO₂, and no other material's, passivant's or step's energy was checked. r²SCAN's anharmonic X–H stretches were on average 2.6% from 12 measured ones, some of them on free surfaces. That failed our check, as it did no better between like cases than predicting no change. Against 10 measured levels of dangling bonds at Si and SiC under SiO₂, HSE06 was 0.58 eV off on average (28% of the gap). That failed our check, as it did no better between like cases than predicting no change. On Si its +1/0 levels were on average 0.31 eV too low (28%), and its 0/−1 levels 0.13 eV too high (12%). On SiC those of a C adatom over a second-layer C, which may not be the measured centre, were 2.01 eV too high (62%). Against 46 measured levels of main-group defects in bulk crystals, placed in the middle of such stacks' channels, HSE06 gave a value for 43, and was 0.13 eV off on average (7% of the gap). That missed our marks, but beat predicting no change between like cases. Against 24 measured levels of transition metals placed likewise, HSE06 was 0.18 eV off on average (13% of the gap). That passed our check. Against 9 measured levels in insulators, which are less surely assigned, HSE06 gave a value for 7, and was 0.54 eV off on average (8% of the insulator's calculated gap), mostly too low. That missed our marks, but beat predicting no change between like cases. Against 36 measured valence offsets at insulators, HSE06 was 0.73 eV off on average (36% of their size), mostly too low. That missed our marks, but beat predicting no change between like cases. HSE06's isotropic hyperfine couplings were a median of 22% from 9 measured ones. That missed our marks, but beat predicting no change between like cases. For amorphous SiO₂ on amorphous InGaZnO₄, the HSE06 barrier for holes from amorphous InGaZnO₄ into amorphous SiO₂, as a mean over its interfaces, is 0.81 eV (51%) under one laboratory's measurement."], "members": [{"member": "at a depth of 1.2 Å (O92, which was bonded to three In)", "note": "In HSE06 these two charges are never the lowest together. In HSE06's charge +3 the passivant has left the vacancy's neighbours, and bonds only to O201. The vacancy has itself moved or spread, so that charge's energies and levels include a rearrangement. In HSE06's charge +2 the passivant has left the vacancy's neighbours, and bonds only to O88. The vacancy has itself moved or spread, so that charge's energies and levels include a rearrangement. In HSE06's charge +1 the passivant has left the vacancy's neighbours, and bonds only to O201. That charge's energies and levels are those of the open vacancy with the passivant beside it. In HSE06's charge 0 the passivant has left the vacancy's neighbours, and bonds only to O210. That charge's energies and levels are those of the open vacancy with the passivant beside it. In HSE06's charge −1 the passivant has left the vacancy's neighbours, and bonds only to O210. That charge's energies and levels are those of the open vacancy with the passivant beside it. This site's other passivants may count from the higher form, so their energies needn't compare with these. Bare: In HSE06's charge +2 the form given has rebonded, so that the defect left the site at which it was made, or spread into the glass. A level to a charge that stayed includes that rearrangement, which needn't be undone when the carrier returns. Bare: In HSE06 the far atoms' potential fits the model of charge −2 poorly, so its correction is less sure. With the passivant: In HSE06's charge +3 the form given has rebonded, so that the defect left the site at which it was made, or spread into the glass. A level to a charge that stayed includes that rearrangement, which needn't be undone when the carrier returns. With the passivant: In r²SCAN charge +3 lies 0.35 eV lower, by its relaxation alone, once the defect has moved in another way, which isn't counted here. With the passivant: In HSE06 these atoms have left their sites in the clean stack, by up to 2.6 Å: in charge +2, O88; in charge +1, O211. The energies and levels of such a charge include that rearrangement. With the passivant: In HSE06's charge +2 and −1 the stack has rebonded well beyond the defect, and an atom over 5 Å away has moved by over 1 Å. Its energy and levels include that rearrangement.", "HSE06": 3.22, "HISS": 3.98, "TASK": 2.41, "r²SCAN": 2.31}, {"member": "at a depth of 3.1 Å (O204, which was bonded to one Ga, one In and one Zn)", "note": "In HSE06 these two charges are never the lowest together. In HSE06's charge +3 the passivant has left the vacancy's neighbours, and bonds only to O81. That charge's energies and levels are those of the open vacancy with the passivant beside it. In HSE06's charge +2 the passivant has left the vacancy's neighbours, and bonds only to O81. That charge's energies and levels are those of the open vacancy with the passivant beside it.", "HSE06": 2.18, "HISS": 2.65, "TASK": 1.39, "r²SCAN": 1.31}], "agreement": {"margin": 0.05, "HISS against HSE06": {"on_each_member's_sign": {"agree": 2, "disagree": 0}, "on_each_pair's_order": {"agree": 1, "disagree": 0}, "mean_difference": 0.615, "mean_absolute_difference_as_percent_of_the_mean_size": 22.8, "mean_absolute_difference_in_changes_between_members_as_percent_of_their_mean_size": 27.9}, "TASK against HSE06": {"on_each_member's_sign": {"agree": 2, "disagree": 0}, "on_each_pair's_order": {"agree": 1, "disagree": 0}, "mean_difference": -0.8, "mean_absolute_difference_as_percent_of_the_mean_size": 29.6, "mean_absolute_difference_in_changes_between_members_as_percent_of_their_mean_size": 1.9}, "r²SCAN against HSE06": {"on_each_member's_sign": {"agree": 2, "disagree": 0}, "on_each_pair's_order": {"agree": 1, "disagree": 0}, "mean_difference": -0.89, "mean_absolute_difference_as_percent_of_the_mean_size": 33.0, "mean_absolute_difference_in_changes_between_members_as_percent_of_their_mean_size": 3.8}}}, {"quantity": "the level +3/+1 with the passivant, in eV over the valence edge of amorphous InGaZnO₄", "methods_and_checks": ["Plane-wave PAW DFT, with waves that fade out about a cutoff of 510 eV and end at 561, the one k-point (¼, ¼, ¼) and 0.01 eV of Gaussian smearing. The meta-GGA r²SCAN and the screened hybrid HSE06 each relaxed all the atoms, at a fixed lattice. The learned potential PET-MAD proposed the forms. Each defect is in its lowest held charge, and a group such as OH is whole unless a note says otherwise. A layer's band edges are calculated apart, in the same functional on a k-mesh, and lined up by the potential at its inner atoms. They are the bulk material's, and lack a thin layer's confinement, though a monolayer's are those of the lone sheet. A crystal's have r²SCAN's shift from spin–orbit coupling, which nothing else has, and a glass's lie in the tails of its bands. Against 10 measured activation energies of H₂'s reaction with dangling bonds and of the H's loss, with zero-point terms, HSE06 was 0.35 eV off on average (16% of their size). That missed our marks, but beat predicting no change between like cases. The others' mean misses were: HISS 0.36 eV (17%), r²SCAN 0.39 eV (18%). At the Si and Ge of a channel, its barriers counted from H₂ in the gas were on average 0.33 eV too low (21%), and its energies to free an H atom 0.48 eV too high (18%). Some of the measured barriers count from H₂ dissolved in the oxide, which could move that first error by 0.1 eV (6%) either way. Those are all in Si, SiGe, SiC or SiO₂, and no other material's, passivant's or step's energy was checked. r²SCAN's anharmonic X–H stretches were on average 2.6% from 12 measured ones, some of them on free surfaces. That failed our check, as it did no better between like cases than predicting no change. Against 10 measured levels of dangling bonds at Si and SiC under SiO₂, HSE06 was 0.58 eV off on average (28% of the gap). That failed our check, as it did no better between like cases than predicting no change. On Si its +1/0 levels were on average 0.31 eV too low (28%), and its 0/−1 levels 0.13 eV too high (12%). On SiC those of a C adatom over a second-layer C, which may not be the measured centre, were 2.01 eV too high (62%). Against 46 measured levels of main-group defects in bulk crystals, placed in the middle of such stacks' channels, HSE06 gave a value for 43, and was 0.13 eV off on average (7% of the gap). That missed our marks, but beat predicting no change between like cases. Against 24 measured levels of transition metals placed likewise, HSE06 was 0.18 eV off on average (13% of the gap). That passed our check. Against 9 measured levels in insulators, which are less surely assigned, HSE06 gave a value for 7, and was 0.54 eV off on average (8% of the insulator's calculated gap), mostly too low. That missed our marks, but beat predicting no change between like cases. Against 36 measured valence offsets at insulators, HSE06 was 0.73 eV off on average (36% of their size), mostly too low. That missed our marks, but beat predicting no change between like cases. HSE06's isotropic hyperfine couplings were a median of 22% from 9 measured ones. That missed our marks, but beat predicting no change between like cases. For amorphous SiO₂ on amorphous InGaZnO₄, the HSE06 barrier for holes from amorphous InGaZnO₄ into amorphous SiO₂, as a mean over its interfaces, is 0.81 eV (51%) under one laboratory's measurement."], "members": [{"member": "at a depth of 1.2 Å (O92, which was bonded to three In)", "note": "In HSE06's charge +3 the passivant has left the vacancy's neighbours, and bonds only to O201. The vacancy has itself moved or spread, so that charge's energies and levels include a rearrangement. In HSE06's charge +2 the passivant has left the vacancy's neighbours, and bonds only to O88. The vacancy has itself moved or spread, so that charge's energies and levels include a rearrangement. In HSE06's charge +1 the passivant has left the vacancy's neighbours, and bonds only to O201. That charge's energies and levels are those of the open vacancy with the passivant beside it. In HSE06's charge 0 the passivant has left the vacancy's neighbours, and bonds only to O210. That charge's energies and levels are those of the open vacancy with the passivant beside it. In HSE06's charge −1 the passivant has left the vacancy's neighbours, and bonds only to O210. That charge's energies and levels are those of the open vacancy with the passivant beside it. This site's other passivants may count from the higher form, so their energies needn't compare with these. Bare: In HSE06's charge +2 the form given has rebonded, so that the defect left the site at which it was made, or spread into the glass. A level to a charge that stayed includes that rearrangement, which needn't be undone when the carrier returns. Bare: In HSE06 the far atoms' potential fits the model of charge −2 poorly, so its correction is less sure. With the passivant: In HSE06's charge +3 the form given has rebonded, so that the defect left the site at which it was made, or spread into the glass. A level to a charge that stayed includes that rearrangement, which needn't be undone when the carrier returns. With the passivant: In r²SCAN charge +3 lies 0.35 eV lower, by its relaxation alone, once the defect has moved in another way, which isn't counted here. With the passivant: In HSE06 these atoms have left their sites in the clean stack, by up to 2.6 Å: in charge +2, O88; in charge +1, O211. The energies and levels of such a charge include that rearrangement. With the passivant: In HSE06's charge +2 and −1 the stack has rebonded well beyond the defect, and an atom over 5 Å away has moved by over 1 Å. Its energy and levels include that rearrangement.", "HSE06": 2.66, "HISS": 3.27, "TASK": 2.08, "r²SCAN": 1.72}, {"member": "at a depth of 3.1 Å (O204, which was bonded to one Ga, one In and one Zn)", "note": "In HSE06's charge +3 the passivant has left the vacancy's neighbours, and bonds only to O81. That charge's energies and levels are those of the open vacancy with the passivant beside it. In HSE06's charge +2 the passivant has left the vacancy's neighbours, and bonds only to O81. That charge's energies and levels are those of the open vacancy with the passivant beside it.", "HSE06": 1.96, "HISS": 2.41, "TASK": 1.05, "r²SCAN": 1.07}, {"member": "at a depth of 6.3 Å (O192, which was bonded to two In and two Zn)", "note": "In HSE06's charge +3 the passivant has left the vacancy's neighbours, and bonds only to O78. That charge's energies and levels are those of the open vacancy with the passivant beside it.", "HSE06": 2.62, "HISS": 3.25, "TASK": 1.74, "r²SCAN": 1.62}], "agreement": {"margin": 0.05, "HISS against HSE06": {"on_each_member's_sign": {"agree": 3, "disagree": 0}, "on_each_pair's_order": {"agree": 2, "disagree": 0, "too_close_to_tell": 1}, "mean_difference": 0.563, "mean_absolute_difference_as_percent_of_the_mean_size": 23.3, "mean_absolute_difference_in_changes_between_members_as_percent_of_their_mean_size": 25.7}, "TASK against HSE06": {"on_each_member's_sign": {"agree": 3, "disagree": 0}, "on_each_pair's_order": {"agree": 2, "disagree": 0, "too_close_to_tell": 1}, "mean_difference": -0.79, "mean_absolute_difference_as_percent_of_the_mean_size": 32.7, "mean_absolute_difference_in_changes_between_members_as_percent_of_their_mean_size": 47.1}, "r²SCAN against HSE06": {"on_each_member's_sign": {"agree": 3, "disagree": 0}, "on_each_pair's_order": {"agree": 2, "disagree": 0, "too_close_to_tell": 1}, "mean_difference": -0.943, "mean_absolute_difference_as_percent_of_the_mean_size": 39.1, "mean_absolute_difference_in_changes_between_members_as_percent_of_their_mean_size": 15.7}}}, {"quantity": "the level +2/+1 with the passivant, in eV over the valence edge of amorphous InGaZnO₄", "methods_and_checks": ["Plane-wave PAW DFT, with waves that fade out about a cutoff of 510 eV and end at 561, the one k-point (¼, ¼, ¼) and 0.01 eV of Gaussian smearing. The meta-GGA r²SCAN and the screened hybrid HSE06 each relaxed all the atoms, at a fixed lattice. The learned potential PET-MAD proposed the forms. Each defect is in its lowest held charge, and a group such as OH is whole unless a note says otherwise. A layer's band edges are calculated apart, in the same functional on a k-mesh, and lined up by the potential at its inner atoms. They are the bulk material's, and lack a thin layer's confinement, though a monolayer's are those of the lone sheet. A crystal's have r²SCAN's shift from spin–orbit coupling, which nothing else has, and a glass's lie in the tails of its bands. Against 10 measured activation energies of H₂'s reaction with dangling bonds and of the H's loss, with zero-point terms, HSE06 was 0.35 eV off on average (16% of their size). That missed our marks, but beat predicting no change between like cases. The others' mean misses were: HISS 0.36 eV (17%), r²SCAN 0.39 eV (18%). At the Si and Ge of a channel, its barriers counted from H₂ in the gas were on average 0.33 eV too low (21%), and its energies to free an H atom 0.48 eV too high (18%). Some of the measured barriers count from H₂ dissolved in the oxide, which could move that first error by 0.1 eV (6%) either way. Those are all in Si, SiGe, SiC or SiO₂, and no other material's, passivant's or step's energy was checked. r²SCAN's anharmonic X–H stretches were on average 2.6% from 12 measured ones, some of them on free surfaces. That failed our check, as it did no better between like cases than predicting no change. Against 10 measured levels of dangling bonds at Si and SiC under SiO₂, HSE06 was 0.58 eV off on average (28% of the gap). That failed our check, as it did no better between like cases than predicting no change. On Si its +1/0 levels were on average 0.31 eV too low (28%), and its 0/−1 levels 0.13 eV too high (12%). On SiC those of a C adatom over a second-layer C, which may not be the measured centre, were 2.01 eV too high (62%). Against 46 measured levels of main-group defects in bulk crystals, placed in the middle of such stacks' channels, HSE06 gave a value for 43, and was 0.13 eV off on average (7% of the gap). That missed our marks, but beat predicting no change between like cases. Against 24 measured levels of transition metals placed likewise, HSE06 was 0.18 eV off on average (13% of the gap). That passed our check. Against 9 measured levels in insulators, which are less surely assigned, HSE06 gave a value for 7, and was 0.54 eV off on average (8% of the insulator's calculated gap), mostly too low. That missed our marks, but beat predicting no change between like cases. Against 36 measured valence offsets at insulators, HSE06 was 0.73 eV off on average (36% of their size), mostly too low. That missed our marks, but beat predicting no change between like cases. HSE06's isotropic hyperfine couplings were a median of 22% from 9 measured ones. That missed our marks, but beat predicting no change between like cases. For amorphous SiO₂ on amorphous InGaZnO₄, the HSE06 barrier for holes from amorphous InGaZnO₄ into amorphous SiO₂, as a mean over its interfaces, is 0.81 eV (51%) under one laboratory's measurement."], "members": [{"member": "at a depth of 1.2 Å (O92, which was bonded to three In)", "note": "In HSE06 these two charges are never the lowest together. In HSE06's charge +3 the passivant has left the vacancy's neighbours, and bonds only to O201. The vacancy has itself moved or spread, so that charge's energies and levels include a rearrangement. In HSE06's charge +2 the passivant has left the vacancy's neighbours, and bonds only to O88. The vacancy has itself moved or spread, so that charge's energies and levels include a rearrangement. In HSE06's charge +1 the passivant has left the vacancy's neighbours, and bonds only to O201. That charge's energies and levels are those of the open vacancy with the passivant beside it. In HSE06's charge 0 the passivant has left the vacancy's neighbours, and bonds only to O210. That charge's energies and levels are those of the open vacancy with the passivant beside it. In HSE06's charge −1 the passivant has left the vacancy's neighbours, and bonds only to O210. That charge's energies and levels are those of the open vacancy with the passivant beside it. This site's other passivants may count from the higher form, so their energies needn't compare with these. Bare: In HSE06's charge +2 the form given has rebonded, so that the defect left the site at which it was made, or spread into the glass. A level to a charge that stayed includes that rearrangement, which needn't be undone when the carrier returns. Bare: In HSE06 the far atoms' potential fits the model of charge −2 poorly, so its correction is less sure. With the passivant: In HSE06's charge +3 the form given has rebonded, so that the defect left the site at which it was made, or spread into the glass. A level to a charge that stayed includes that rearrangement, which needn't be undone when the carrier returns. With the passivant: In r²SCAN charge +3 lies 0.35 eV lower, by its relaxation alone, once the defect has moved in another way, which isn't counted here. With the passivant: In HSE06 these atoms have left their sites in the clean stack, by up to 2.6 Å: in charge +2, O88; in charge +1, O211. The energies and levels of such a charge include that rearrangement. With the passivant: In HSE06's charge +2 and −1 the stack has rebonded well beyond the defect, and an atom over 5 Å away has moved by over 1 Å. Its energy and levels include that rearrangement.", "HSE06": 2.1, "HISS": 2.57, "TASK": 1.75, "r²SCAN": 1.13}, {"member": "at a depth of 3.1 Å (O204, which was bonded to one Ga, one In and one Zn)", "note": "In HSE06 these two charges are never the lowest together. In HSE06's charge +3 the passivant has left the vacancy's neighbours, and bonds only to O81. That charge's energies and levels are those of the open vacancy with the passivant beside it. In HSE06's charge +2 the passivant has left the vacancy's neighbours, and bonds only to O81. That charge's energies and levels are those of the open vacancy with the passivant beside it.", "HSE06": 1.75, "HISS": 2.16, "TASK": 0.7, "r²SCAN": 0.84}], "agreement": {"margin": 0.05, "HISS against HSE06": {"on_each_member's_sign": {"agree": 2, "disagree": 0}, "on_each_pair's_order": {"agree": 1, "disagree": 0}, "mean_difference": 0.44, "mean_absolute_difference_as_percent_of_the_mean_size": 22.9, "mean_absolute_difference_in_changes_between_members_as_percent_of_their_mean_size": 17.1}, "TASK against HSE06": {"on_each_member's_sign": {"agree": 2, "disagree": 0}, "on_each_pair's_order": {"agree": 1, "disagree": 0}, "mean_difference": -0.7, "mean_absolute_difference_as_percent_of_the_mean_size": 36.4, "mean_absolute_difference_in_changes_between_members_as_percent_of_their_mean_size": 200.0}, "r²SCAN against HSE06": {"on_each_member's_sign": {"agree": 2, "disagree": 0}, "on_each_pair's_order": {"agree": 1, "disagree": 0}, "mean_difference": -0.94, "mean_absolute_difference_as_percent_of_the_mean_size": 48.8, "mean_absolute_difference_in_changes_between_members_as_percent_of_their_mean_size": 17.1}}}]}